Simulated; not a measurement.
{"material": "amorphous In₇₄Si₁₈Sn₈ oxide", "nominal_atomic_percent": {"In": 28.14, "O": 61.98, "Si": 6.84, "Sn": 3.04}, "how_its_cells_were_made": "The learned potential PET-MAD-S 1.6 cooled 6 melts of about 100 atoms (starting temperature 3200 to 3800 K) at 71 to 85 K/ps, with its pressure corrected to DFT's, to 45% of their starting temperature, and then to 300 K in a few ps. VASP, in r²SCAN+rVV10 without spin, then relaxed each glass's atoms and volume at 0 K. Springs kept the hot anions from pairing. So fast a quench leaves more disorder than a real glass has, and the composition may really crystallise or unmix.", "cell": "Number 4 of 6. One cell's values scatter about the glass's.", "atoms_in_the_cell": {"In": 28, "O": 62, "Si": 7, "Sn": 3}, "structure": {"method": "A learned potential's quench, last relaxed in r²SCAN+rVV10 by our DFT code.", "cubic_cell_side_angstrom": 11.024, "positions_angstrom": {"In": [[8.37, 5.22, 9.43], [3.05, 9.9, 10.03], [3.83, 10.72, 2.05], [6.32, 10.77, 4.69], [0.52, 5.38, 0.59], [0.03, 8.12, 2.48], [3.61, 7.07, 1.41], [9.62, 0.19, 2.61], [5.48, 4.47, 0.47], [5.88, 7.28, 9.29], [7.45, 7.34, 6.07], [2.18, 4.33, 5.73], [8.34, 0.12, 9.16], [5.62, 5.68, 3.64], [6.84, 10.58, 0.84], [0.39, 3.01, 2.74], [1.52, 0.65, 7.76], [2.45, 6.52, 8.06], [8.85, 5.22, 3.41], [9.01, 2.83, 0.49], [9.6, 1.45, 5.57], [6.63, 2.14, 2.99], [4.87, 1.72, 9.6], [1.51, 1.38, 0.29], [0.07, 6.96, 5.56], [10.62, 3.06, 8.73], [3.38, 3.14, 2.42], [4.33, 1.68, 6.37]], "O": [[10.5, 6.5, 3.63], [10.17, 4.51, 10.23], [3.98, 3.61, 10.07], [2.36, 6.47, 5.83], [5.11, 6.48, 0.01], [8.54, 9.76, 10.8], [6.9, 8.81, 4.47], [3.27, 9.99, 3.96], [10.66, 1.6, 1.2], [4.42, 6.14, 8.21], [5.93, 5.95, 5.64], [6.47, 0.45, 10.01], [8.83, 5.83, 5.63], [1.99, 5.43, 10.03], [1.93, 8.31, 9.17], [1.5, 2.7, 9.57], [0.39, 7.02, 7.7], [2.26, 0.82, 5.77], [4.28, 7.35, 3.46], [1.23, 10.96, 9.75], [10.95, 1.43, 3.91], [1.7, 3.51, 1.11], [4.27, 5.08, 2.15], [4.19, 3.81, 5.77], [6.93, 5.73, 8.08], [5.63, 2.82, 7.84], [5.79, 0.07, 2.57], [0.14, 4.82, 6.08], [7.38, 4.03, 10.82], [10.51, 10.51, 5.23], [8.86, 10.78, 7.2], [8.02, 1.25, 1.54], [9.15, 4.13, 7.68], [9.4, 8.29, 6.27], [5.55, 10.75, 6.68], [5.16, 2.61, 1.48], [3.87, 8.68, 6.6], [3.61, 0.68, 0.05], [5.37, 1.61, 4.6], [4.75, 9.25, 9.0], [3.55, 0.91, 8.18], [8.95, 9.15, 2.8], [3.49, 9.06, 0.86], [10.16, 8.56, 9.41], [1.54, 6.85, 1.62], [1.17, 8.56, 4.61], [7.04, 4.17, 3.11], [0.32, 9.67, 7.46], [2.44, 4.28, 7.84], [7.47, 6.78, 3.15], [2.38, 1.16, 2.53], [9.95, 4.26, 1.9], [9.19, 3.42, 5.03], [6.59, 8.7, 1.65], [0.48, 10.16, 2.48], [8.11, 0.81, 4.22], [6.48, 8.45, 7.5], [7.96, 7.25, 10.03], [9.26, 1.83, 9.68], [9.97, 7.45, 0.74], [10.97, 1.85, 7.12], [1.98, 3.73, 3.84]], "Si": [[7.5, 8.4, 2.95], [9.95, 9.77, 6.53], [9.13, 8.22, 10.63], [9.57, 4.5, 6.17], [2.52, 3.99, 9.45], [0.45, 8.42, 8.53], [5.11, 9.36, 7.39]], "Sn": [[5.39, 4.71, 7.17], [3.12, 8.13, 4.84], [1.42, 10.95, 4.15]]}}, "density": {"method": "The volume that VASP's r²SCAN+rVV10 gave after the learned potential's quench.", "known_error": "It was 4% from the measured density (root mean square) in 45 oxide glasses and dense films.", "g_per_cm3": 5.9}, "thermal_conductivity": {"method": "Calculated by the harmonic theory of Allen and Feldman, in r²SCAN+rVV10 without spin, by our plane-wave PAW DFT code. That relaxed the cell's atoms again at its volume, to 0.003 eV/Å, and found its force constants by perturbation theory, at 500 eV and Γ. They were interpolated to 4×4×4 wavevectors, with the long-ranged forces of the Born charges. A mode's diffusivity sums its couplings to the others by the heat flux, and we gave that sum's delta function a Gaussian's standard deviation of 1.1 meV, which is four spacings of the lower half of the modes. The modes have Bose–Einstein statistics, and the structure is frozen at every temperature. Anharmonicity, the long free paths of sound waves, any electrons' heat and a film's interfaces are left out.", "known_error": "It usually reads low, and it failed its check on films. For about 55 bulk oxide glasses at room temperature, it gave a median 0.8 of the measured value, and 0.65 to 1.1 for eight in ten. About a quarter of those were measured as diffusivities, which we multiplied by our own heat capacities. For 19 oxide and nitride films the median was 0.8 too, but that range was 0.5 to 1.6, and it predicted the changes between one laboratory's films no better than assuming none. In–Zn and In–Ga–Zn oxides read 0.45 to 0.75, and no oxide of Hf or Zr could be checked. Other temperatures are nearly unchecked, and the cold values can be much lower still, as Si₃N₄'s was at 100 K.", "at_300_k_w_per_m_k": 0.69, "along_x_y_and_z_at_300_k_w_per_m_k": [0.701, 0.687, 0.681], "by_temperature_w_per_m_k": {"100 K": 0.412, "150 K": 0.526, "200 K": 0.602, "250 K": 0.653, "300 K": 0.69, "400 K": 0.734, "500 K": 0.759, "600 K": 0.774}}, "dielectric_response": {"method": "Perturbation theory in r²SCAN+rVV10 by our DFT code, on a shifted 2×2×2 mesh, with the ions' part from the harmonic modes at Γ. One soft mode can dominate that part in a cell.", "known_error": "These weren't themselves checked against measurements. In 356 oxide cells both constants were a median 2% above those of a method in VASP, whose static constant erred by about 25% against measured oxides. That one was 1.6 to 1.8 times too high for five of nine films with much La or Zr, and only 0.4 to 0.6 of the four highest measured constants, those of Nb₂O₅, SrTa₂O₆, LaLuO₃ and a bismuth borate.", "electronic_dielectric_constant": 3.88, "static_dielectric_constant": 12.4, "mean_born_charges_e": {"In": 3.23, "O": -2.02, "Si": 3.31, "Sn": 3.9}}, "run_times": ["r²SCAN+rVV10 relaxation, perturbation theory with a field and Allen–Feldman sums in our DFT code (100 atoms): 569 s on 16 vCPUs (AMD EPYC)."]}